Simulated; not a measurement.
{"formula": "CaPu(PO4)2", "space_group": "C2/m", "property": "magnetic ground state among collinear orders", "method": {"name": "r²SCAN+U (U = 1 eV on Pu)", "program": "dft", "known_error": "Our tests don't give its error for the magnetic order of a compound of Np or Pu, and it can choose the wrong order, or give one to a crystal that really has none."}, "notes": ["The moments are spins alone, and a site's is that within a sphere whose radius is about 0.4 of its atom's shortest bond.", "The values with spin–orbit coupling rest on a further run, with no atom moved and the spins started along c. All the others leave it out. A small change in an actinide's spin doesn't show that the coupling matters little.", "The moments on plutonium are the spins alone, without the orbital moment, which opposes the spin and is usually as large or larger. The real moments on plutonium, and their order, may be quite different, or they may vanish."], "caution": "Some of these results are doubtful; see the notes after them.", "structure": {"cell": {"a": 7.939, "b": 5.339, "c": 7.631, "beta": 89.77}, "sites": [["Ca", "2a", 0, 0, 0], ["Pu", "2c", 0, 0, 0.5], ["P", "4i", 0.3752, 0, 0.7487], ["O", "4i", 0.2699, 0, 0.5773], ["O", "4i", 0.2797, 0, 0.9178], ["O", "8j", 0.0135, 0.2602, 0.2634]], "relaxed_in": "r²SCAN+U (U = 1 eV on Pu)", "starting_structure": "a calculated one from the Open Quantum Materials Database"}, "values": {"magnetic_order": "ferromagnetic", "kind_of_order_is_decided_in_this_method": false, "net_moment_μB_per_formula_unit": 4.0, "magnetisation_T": 0.29, "site_moments_μB": {"Pu": 3.57}, "with_spin_orbit": {"sizes_of_spin_moments_μB": {"Pu": 3.41}, "net_spin_moment_μB_per_formula_unit": 3.85}, "without_it_on_the_same_k_points": {"sizes_of_spin_moments_μB": {"Pu": 3.57}, "net_spin_moment_μB_per_formula_unit": 4.0}, "list_of_orders": [{"order": "parallel spins", "energy_meV_per_magnetic_atom": 0}, {"order": "spins opposed in none of the Pu–Pu pairs at 4.78 Å and all at 7.63 Å", "energy_meV_per_magnetic_atom": 0.0}, {"order": "spins opposed in half of the Pu–Pu pairs at 4.78 Å and all at 7.63 Å", "energy_meV_per_magnetic_atom": 0.3}, {"order": "spins opposed in half of the Pu–Pu pairs at 4.78 Å and none at 7.63 Å", "energy_meV_per_magnetic_atom": 0.3}, {"order": "spins opposed in all of the Pu–Pu pairs at 4.78 Å and none at 7.63 Å", "energy_meV_per_magnetic_atom": 1.1}]}, "ground_state": {"method": "r²SCAN+U", "program": "dft", "energy_above_hull_meV_per_atom": 68}, "notes_on_the_results": {"notes": ["By their coarse meshes of k-points, the list's energies can be several meV off.", "The crystal lies 68 meV per atom above another structure of this formula, one from Alexandria in space group I-4m2.", "The magnetic order is undecided, since the lowest states are too close to rank with confidence. One of them has opposed spins and no net moment, and the values are for another.", "This is the lowest state found from seven collinear starts. The list's distances and energies, per Pu, are from rougher runs with fewer k-points, on the structure relaxed from parallel spins. With the full k-points, and relaxed only where that promised a gain, the best other state lies within 0.1 meV per Pu of it. The gap depends on the order: in r²SCAN+U and on the same k-points, another state, with opposed spins and no net moment, has a gap that is 0.05 eV wider. The list leaves out further states, from +1.2 up.", "The electrons with a U may settle in several states, and this is the lowest that a search found in this cell."]}}